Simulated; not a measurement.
{"formula": "NaB3H8", "space_group": "Pmmn", "property": "Bader charges", "method": {"name": "r²SCAN+rVV10, with Bader's analysis of the density", "program": "our DFT code", "known_error": "In our tests on over 100 crystals, our DFT code's and VASP's mean charges of an element differed by 0.01 e in the median, and by about 0.3 e at most, in perchlorates, where our DFT code's match a calculation with all the electrons."}, "notes": ["Sites are numbered by element in the order of the structure's list, and are given only where an element's atoms differ by 0.05 e or more.", "A Bader charge is not an oxidation state: in a salt it's usually smaller, and in an alloy it also counts how the atoms share the space.", "Our own script averages the atoms' charges, and gives any maximum of the density on a bond between two like atoms of a non-metal or metalloid to those atoms.", "The remaining notes are on the crystal's structure and ground state.", "The gap in r²SCAN+rVV10 is typically 20 to 30% too narrow, by our tests."], "structure": {"origin_choice": 2, "cell": {"a": 4.572, "b": 7.515, "c": 5.896}, "sites": [["Na", "2a", 0.25, 0.25, 0.0505], ["B", "2b", 0.25, 0.75, 0.5152], ["B", "4e", 0.25, 0.6317, 0.2528], ["H", "4e", 0.25, 0.5668, 0.4507], ["H", "4f", 0.5267, 0.25, 0.3783], ["H", "8g", 0.0278, 0.5673, 0.1789]], "relaxed_in": "r²SCAN+rVV10", "starting_structure": "a calculated one from the Materials Project"}, "values": {"mean_charges_e": {"Na": 0.9, "B": 1.4, "H": -0.64}, "charges_of_unlike_sites_e": {"B1": 1.67, "B2": 1.27}, "mean_basin_volumes_Å3": {"Na": 9.6, "B": 4.9, "H": 9.6}}, "ground_state": {"method": "r²SCAN+rVV10", "program": "our DFT code", "energy_above_hull_meV_per_atom": 62, "magnetic_order": "none"}, "notes_on_the_results": {"notes": ["The remaining notes are on the crystal's structure and ground state.", "Another structure of this formula, a measured one (COD 4337144) in space group Pmn2_1, lies 6 meV per atom below the crystal."]}, "run_times": {"this_property": ["Our DFT code, r²SCAN+rVV10 single point with Bader charges (24 atoms, 200 k-points): 10 s on 16 vCPUs (AMD EPYC)."]}}